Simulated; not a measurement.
{"title": "Diffusion of Ti through Ni₂Al₃, by Ni vacancies", "series": ["Guests in Ni₂Al₃, on the Ni site", "Ti in intermetallic compounds, on a host atom's site"], "method": "Plane-wave PAW DFT in our DFT code, in a neutral periodic cell of the ideal crystal, of fixed size, at 0 K, with no zero-point energy or spin–orbit coupling. The learned potential PET-MAD-S 1.6 proposed starting structures, and gives none of the values. r²SCAN relaxed them with quicker settings: a 2×2×2 k-mesh, a smearing of 0.2 eV, coarser grids, larger cores for a host's late metals, and plane waves that fade out around 390 eV. r²SCAN's energies are single points at those structures, on a 6×6×6 mesh (interpolated from a coarser one) with that cutoff at 510 eV and a search for lower electronic and magnetic states, and are extrapolated from a smearing of 0.1 eV to none. PBEsol, RPBE and optB86b-vdW gave single points on the coarse mesh, with spin only where r²SCAN has moments and with those structures stretched to each one's own lattice, and take r²SCAN's correction for the mesh.", "search": "The potential found 44 forms and tried 138 paths between them. r²SCAN then made 37 relaxations, screened the saddles that could matter by single points, and made 22 climbing-image elastic bands, from bent starts. No saddle's vibrations were calculated. The search allows one vacancy, within 5.8 Å of the guest, and at most one host atom on a wrong site, so it leaves out clusters of vacancies. This is diffusion through the perfect lattice, while in a real film grain boundaries are often much faster.", "definitions": "The migration barrier is the highest saddle of the lowest path found on which the guest can travel without end, over the defect's lowest form. The pair has to travel as a whole, so the vacancy must also get round the guest, or leave it and come back. A binding energy is positive where the two attract. The activation energies are the highest saddle over the lone guest on its site, with and without the cost of making the vacancy, and hold at low temperature while few guests are paired. But where a vacancy costs less than the binding energy, most guests on these sites are paired in equilibrium, so the one with equilibrium vacancies counts from the pair, and equals the migration barrier. Clusters aren't allowed for. A guest that prefers another sort of site has to pay that difference too. A removed host atom goes to a reservoir at either of two limits. Each is where the host meets that pure element (face-centred cubic Ni; face-centred cubic Al) or, if that comes first, where the other element's vacancies cost nothing. Each method has its own limits, which are named as in r²SCAN. These are outer bounds, which ignore antisites, the host's other compounds and any that the guest would form. A relaxation volume is by how much the defect would swell the crystal at a fixed shape (which the bulk modulus also assumes), and directions are on the conventional cell's three axes.", "known_errors": "Against measurements, the main method's activation energies with equilibrium vacancies, taken at a pure element's chemical potential or midway between the two and not at these records' narrower limits, were 51% off on average (2.25 eV, and at worst 101% too high, for Mo in MoSi₂) for 10 cases in TiC, ZrC, NbC, NiAl, MoSi₂, TiSi₂, CoSi₂ and TiN, and 9 were too high. That misses our mark for the values. The other functionals erred alike. The cell's size and the search's limits explain a part. The rest, which wasn't tested, is probably that real samples are off stoichiometry, and diffuse by clusters of defects or along boundaries. So diffusion in a real film may be many decades faster. The barrier wasn't checked apart from the other terms. In tests, a final mesh 1.6 times as dense moved 9 barriers by 0.01 eV on average (0.4% of their size, and 0.03 eV at most), and 21 vacancies' formation energies by 0.03 eV on average (1.4% of their size, and 0.13 eV at most). Cells of twice the size moved 14 barriers by 0.09 eV on average (3.0% of their size, and 0.39 eV at most), and 12 vacancies' formation energies by 0.07 eV on average (2.3% of their size, and 0.29 eV at most). VASP in our DFT code's place moved 7 barriers by 0.01 eV on average (0.3% of their size, and 0.02 eV at most), and 4 vacancies' formation energies by 0.01 eV on average (0.3% of their size, and 0.02 eV at most). The search can miss a lower path or form. Of 53 routes that a test searched again, twice as hard and with other potentials, 4 ended with a saddle or a resting form over 0.1 eV lower, and 2 with one that much higher, by up to 23% of the barrier. Binding energies are less sure in proportion. The denser mesh moved 7 of them by 0.03 eV on average (9% of their size, and 0.06 eV at most), and the larger cells moved 10 by 0.04 eV (10%, and 0.14 eV at most).", "doubts": ["Some of these results are doubtful; see the notes after them."], "host": {"name": "Ni₂Al₃", "structure": "Ni₂Al₃ type", "space_group": "P-3m1 (164)", "r²SCAN lattice constants, Å": [4.005, 4.005, 4.869], "r²SCAN bulk modulus, GPa": 145, "supercell": "90 sites, at least 11.96 Å from their images", "formation energy, eV per atom": {"r²SCAN": -0.64, "PBEsol": -0.62, "RPBE": -0.6, "optB86b-vdW": -0.62}, "r²SCAN mean Bader charges, e": {"Ni": -2.75, "Al": 1.83}, "r²SCAN chemical potentials, in eV from the pure elements'": {"Ni-rich": {"Ni": 0.0, "Al": -1.06}, "Al-rich": {"Ni": -1.6, "Al": 0.0}}}, "values": {"migration barrier, eV": {"r²SCAN": 2.51, "PBEsol": 2.37, "RPBE": 2.18, "optB86b-vdW": 2.28}, "vacancy's formation energy, eV": {"against pure Ni": {"r²SCAN": 2.1, "PBEsol": 2.05, "RPBE": 1.93, "optB86b-vdW": 1.96}, "Ni-rich": {"r²SCAN": 2.1, "PBEsol": 2.05, "RPBE": 1.93, "optB86b-vdW": 1.96}, "Al-rich": {"r²SCAN": 0.5, "PBEsol": 0.5, "RPBE": 0.44, "optB86b-vdW": 0.42}}, "activation energy with equilibrium vacancies, eV": {"Ni-rich": {"PBEsol": 3.07, "RPBE": 2.91, "optB86b-vdW": 2.99}, "Al-rich": {"r²SCAN": 2.51, "PBEsol": 2.37, "RPBE": 2.18, "optB86b-vdW": 2.28}}, "r²SCAN binding energy of a pair 4.87 Å apart, partly with the quicker settings, eV": -0.03, "the path's highest hop that moves the guest": {"in which": "an atom of Al moves 2.5 Å and the guest moves 2.29 Å", "its top over the lowest pair, eV": {"r²SCAN": 2.07, "PBEsol": 2.01, "RPBE": 1.84, "optB86b-vdW": 1.95}}, "directions": "That barrier is for travel within the (0 0 1) plane or any equivalent. A vacancy that goes further than 5.8 Å from the guest wasn't tried, and might open more directions at that barrier.", "migration barrier in all three dimensions (an upper bound), eV": {"r²SCAN": 3.17, "PBEsol": 2.98, "RPBE": 2.71, "optB86b-vdW": 2.81}}, "rates": {"about": "Each is log₁₀ of a rate in s⁻¹, as ν exp(−E/kT) with that functional's energy. ν is 5.3 THz, the frequency in a sine-shaped well of the limiting hop's r²SCAN height, length and mass. That leaves out the entropy and the number of equivalent hops, which can add two or more decades, and an error of 0.1 eV is 0.75 decades at 400 °C.", "one pair's passages over the highest saddle": {"100 °C": {"r²SCAN": -21.2, "PBEsol": -19.3, "RPBE": -16.7, "optB86b-vdW": -18.1}, "400 °C": {"r²SCAN": -6.1, "PBEsol": -5.0, "RPBE": -3.6, "optB86b-vdW": -4.3}, "800 °C": {"r²SCAN": 0.9, "PBEsol": 1.6, "RPBE": 2.5, "optB86b-vdW": 2.0}}}, "the lowest form, in r²SCAN": {"form": "The guest lies off the sites, 2.38 Å from the nearest. Empty sites: Ni (3.9 Å from the guest), Ni (3.9 Å from the guest).", "guest's nearest atoms' distances, Å": {"Al": [2.58, 2.58, 2.59, 2.6, 2.6, 2.6, 2.68, 2.75], "Ni": [2.78, 2.78, 2.82, 2.82, 2.83, 2.86]}, "guest's Bader charge, e": 1.06, "guest's Bader volume, Å³": 10.5, "guest's moment, μB": 0.0, "relaxation volume, Å³": 4.9, "atoms around the guest (x y z from it, Å)": "Al 2.12 1.22 -0.81; Al -2.12 1.22 -0.81; Al 0.00 -2.50 -0.68; Al -2.14 -1.23 0.80; Al 2.14 -1.23 0.80; Al 0.00 2.48 0.78; Al 0.00 0.12 -2.68; Al 0.00 -0.02 2.75; Ni 1.93 -1.15 -1.64; Ni -1.93 -1.15 -1.64; Ni 1.93 1.11 1.72; Ni -1.93 1.11 1.72; Ni 0.00 2.31 -1.64; Ni 0.00 -2.26 1.75"}, "the highest saddle, in r²SCAN": {"on a hop in which": "an atom of Ni moves 2.73 Å", "guest's nearest atoms' distances, Å": {"Ni": [2.55, 2.68, 2.76, 2.95, 2.99, 3.01], "Al": [2.56, 2.58, 2.61, 2.63, 2.64, 2.67, 2.77, 2.85]}, "guest's Bader charge, e": 1.05, "guest's Bader volume, Å³": 10.7, "guest's moment, μB": 0.0, "relaxation volume, Å³": 10.1, "atoms around the guest (x y z from it, Å)": "Ni -1.82 -1.07 -1.44; Al -2.13 1.33 -0.47; Al 2.14 1.31 -0.57; Al 2.09 -1.24 0.93; Al -2.12 -1.13 1.06; Al -0.26 -2.61 -0.27; Al 0.03 2.47 1.00; Ni 0.90 -1.63 -1.94; Ni 0.03 2.36 -1.44; Al 0.32 0.37 -2.73; Al 0.01 0.03 2.85; Ni 1.97 1.13 1.89; Ni -1.93 1.17 1.96; Ni 0.02 -2.24 2.01"}, "path": {"about": "Energies here are r²SCAN's with the quicker settings, over form A, which is the lowest with the final ones. These hops can be repeated without end, and each round advances the guest by 3.47 Å along [2 1 0] on average.", "forms": {"A": {"energy, eV": 0.0, "form": "The guest lies off the sites, 2.38 Å from the nearest. Empty sites: Ni (3.9 Å from the guest), Ni (3.9 Å from the guest)."}, "B": {"energy, eV": 0.19, "form": "The guest lies off the sites, 2.33 Å from the nearest. Empty sites: Ni (2.8 Å from the guest), Ni (3.8 Å from the guest)."}, "C": {"energy, eV": 0.26, "form": "The guest lies off the sites, 2.39 Å from the nearest. Empty sites: Ni (2.9 Å from the guest), Ni (3.9 Å from the guest)."}, "D": {"energy, eV": 1.34, "form": "The guest is on a site of Al, 0.44 Å from its centre. Empty or shared sites: Ni (2.0 Å from the guest), Ni (2.2 Å from the guest). An atom of Al (2.7 Å from the guest) lies off the sites, 2.56 Å from an atom of Al."}, "E": {"energy, eV": 1.75, "form": "The guest is on a site of Ni, 0.42 Å from its centre. Empty site: Ni (3.1 Å from the guest)."}}, "hops": [{"from": "A", "to": "B", "in which": "an atom of Ni moves 2.72 Å", "top, eV": 2.08}, {"from": "B", "to": "A", "in which": "an atom of Ni moves 2.72 Å", "top, eV": 2.08}, {"from": "A", "to": "C", "in which": "an atom of Ni moves 2.73 Å", "top, eV": 2.51}, {"from": "C", "to": "D", "in which": "the guest moves 2.27 Å and an atom of Al moves 2.23 Å", "top, eV": 1.84}, {"from": "D", "to": "E", "in which": "an atom of Al moves 2.5 Å and the guest moves 2.29 Å", "top, eV": 2.1}, {"from": "E", "to": "D", "in which": "an atom of Al moves 2.5 Å and the guest moves 2.29 Å", "top, eV": 2.1}, {"from": "D", "to": "C", "in which": "the guest moves 2.27 Å and an atom of Al moves 2.23 Å", "top, eV": 1.84}, {"from": "C", "to": "A", "in which": "an atom of Ni moves 2.73 Å", "top, eV": 2.51}]}, "notes_on_the_results": {"doubts": ["A host atom's hop limits the path, and atoms can take wrong sites well under its top. Cycles with two host atoms on wrong sites weren't tried, so the barrier is an upper bound."]}, "run_times": ["r²SCAN relaxation of the perfect supercell, in our DFT code (90 atoms): 26 s on 16 vCPUs (AMD EPYC).", "r²SCAN single points at the full cutoff, on the fine mesh with a search for lower electronic states, and on the coarse mesh, in our DFT code, 7 runs (89 to 90 atoms): 25 to 59 s each on one H100.", "single points in PBEsol, RPBE, optB86b-vdW, in our DFT code, 4 runs (89 to 90 atoms): 9 to 24 s each on one H100.", "relaxations of a reference crystal or molecule in each functional, in our DFT code, 8 runs (1 to 5 atoms): 6 to 34 s each on 8 vCPUs (AMD EPYC, Intel Xeon).", "a search for forms and paths with the learned potential PET-MAD-S 1.6, which only proposes structures (89 atoms): 1,617 s on 8 vCPUs (Intel Xeon).", "a stretch of the search for the lowest path, which is many r²SCAN relaxations and elastic bands, in our DFT code (89 atoms): 402 s on one H100.", "a search for single sites' forms with the learned potential PET-MAD-S 1.6, which only proposes structures, 2 runs (89 to 90 atoms): 60 to 301 s each on 4 vCPUs (AMD EPYC).", "r²SCAN relaxations of one site, in our DFT code, 2 runs (89 to 90 atoms): 50 to 132 s each on 8 vCPUs (AMD EPYC, Intel Xeon 6975P-C)."]}